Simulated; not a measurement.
{"what": "The passage of one B atom through monolayer 1H-WSe₂ with one Se vacancy in the upper face.", "series": ["Non-metal atoms through monolayer 1H-WSe₂ with one Se vacancy in the upper face (the atom changes)", "B atoms through openings in monolayer 1H-WSe₂ (the opening changes)", "B atoms through sheets with one chalcogen vacancy in the upper face (the sheet changes)"], "method": "Plane-wave PAW DFT in VASP 6.6.1, with Gaussian smearing of 0.01 eV, and a correction of the energy for the cell's dipole. Structures, and every value that names no other method, are from r²SCAN+rVV10 on Γ alone, at its own lattice constant. Structures, paths and vibrations are on quicker settings (450 eV, coarser grids and softer datasets), and the values under energies are single points at 500 eV. At each minimum and top the next lower total moment was tried too. So was the next higher, if the free guest and the empty sheet have that much, if moments were opposed, or if the gap for turning a spin was under 1.2 eV. Where a low-lying state had two or more unpaired electrons on separate atoms, one start with those opposed was tried as well. The values of HSE06+D3(BJ), rev-vdW-DF2, RPBE+D3(0) are single points at those structures, from r²SCAN+rVV10's lowest spin state and any of another total within 0.4 eV, and not their own minima or saddles. D3 is added by the library dftd3, with no three-body term. Each value under energies includes the change that r²SCAN+rVV10 gave on a shifted 2×2 k-mesh. The periodic cell is neutral, with one guest, and the sheet free-standing, with no substrate or field. Spin is collinear, with no spin–orbit coupling. Energies are static, with no zero-point or thermal terms, except where they say so.", "search": "The learned potential PET-MAD-S 1.6 proposed the structures: it dropped the atom on up to ten spots of each face (or of one, where they're alike) and put it at 16 random places in the sheet, all within 2.5 Å of the defect's middle, and relaxed 14 ways through, of which 2 had their minima relaxed in DFT. The minima and tops given here were then relaxed in r²SCAN+rVV10, with every atom free and the cell fixed, by our own optimiser. A hop's images were roughly relaxed across it, each with a spring to its proposed place, and its saddle was then converged with no spring. A saddle's order was tested only in the guest's own vibrations. The atom was also dropped into the widest channel in r²SCAN+rVV10 itself, and straight over the potential's best landing if that lay within the sheet and no other drop had reached it. The path is the lowest over all those hops, which may be joined through copies by symmetry. Hops that looked far lower than the highest weren't climbed. No path was tried on which the atom stays behind in place of one of the sheet's, or carries one away, so a lower route may exist.", "lab_check": "This kind missed its only measured barrier: r²SCAN+rVV10 gives 4.2 eV for H through flat graphene, four times the 1.0 eV that one lab infers for it (Sun et al., arXiv:1912.09220), perhaps of another process. H's binding to graphene is within 3% of a value inferred from its lifetime on graphite, and Si's bond in graphene's vacancy within 4% of its imaged length. Six of seven observed sites or moments are right. The exception is H on h-BN, which is seen on B in a thin film, and here rests unbonded. Nothing is checked for the chalcogenides, or for a barrier at a defect.", "known_errors": "The search can miss a lower path or minimum. Two random cases that were searched again, harder and from another seed, gave the same within 1 meV, which is too few to say how often. The cell's size is still untested for atoms. The other functionals are at the main one's lattice constant, so part of their spread is strain. In graphene and h-BN, RPBE gains about 0.8 eV for each Å by which the sheet's bonds lengthen in all, which can be most of a low barrier, and rev-vdW-DF2 a third of that. ", "definitions": "A minimum counts if the guest has pulled none of the sheet's atoms from its place and lies within 3.3 Å of the defect's axis, or else only where no other was found. A landing is the lowest such one that an atom dropped from that side relaxed into, which can lie within the sheet, or any lower one on the paths at over 2.2 Å from the middle on that side, if the way from there has the same top. A barrier is the path's top over that landing, so it leaves out the energy to get away again afterwards. The binding energy is the free atom's and the empty sheet's, less that of the deepest minimum that counts, which needn't lie on the path. A height is over the sheet's middle plane, as that lies about the atom.", "doubts": ["Some of these results are doubtful; see the notes after them."], "empty_sheet": {"cell": "W27Se53", "lattice_constant_A": 3.304, "faces_are_alike": false, "widest_straight_channel_radius_to_the_nuclei_A": 1.82, "cell_moment_muB": 0, "gap_between_the_cells_levels_at_Γ_eV": {"r²SCAN+rVV10": 1.35, "HSE06+D3(BJ)": 1.74}, "about": "It was relaxed from the lowest form that an earlier search, in our DFT code, had found from starts near the plain cut. One whose atoms have hopped to other sites could be lower.", "largest_move_as_the_opening_relaxed_A": 0.2}, "free_atom_moment_muB": {"r²SCAN+rVV10": 1.0, "HSE06+D3(BJ)": 1.0, "rev-vdW-DF2": 1.0, "RPBE+D3(0)": 1.0}, "outcome": "In r²SCAN+rVV10 the top lies 3.6 eV under the free atom, so the barrier and any rate are only those of moving between two bound sites, and not of getting free. In r²SCAN+rVV10 the opening holds the atom 3.7 eV more tightly than the perfect sheet's face does, so getting away costs more than passing.", "energies": {"barrier_from_below_eV": {"r²SCAN+rVV10": 0.49, "HSE06+D3(BJ)": 0.52, "rev-vdW-DF2": 0.47, "RPBE+D3(0)": 0.52}, "binding_energy_eV": {"r²SCAN+rVV10": 5.75, "HSE06+D3(BJ)": 6.03, "rev-vdW-DF2": 5.6, "RPBE+D3(0)": 5.47}, "top_over_the_free_atom_eV": {"r²SCAN+rVV10": -3.64, "HSE06+D3(BJ)": -3.99, "rev-vdW-DF2": -3.62, "RPBE+D3(0)": -3.41}, "deepest_minimum_over_an_adatom_on_the_perfect_sheet_eV": {"r²SCAN+rVV10": -3.7, "HSE06+D3(BJ)": -3.95, "rev-vdW-DF2": -3.51, "RPBE+D3(0)": -3.38}, "top_over_an_adatom_on_the_perfect_sheet_eV": {"r²SCAN+rVV10": -1.59, "HSE06+D3(BJ)": -1.91, "rev-vdW-DF2": -1.53, "RPBE+D3(0)": -1.31}}, "the_guest's_vibrations_per_cm": {"about": "Harmonic, and negative where imaginary. The sheet is held still, so the top's lowest, which is taken as the one along the path, can be real. Those under about 100, or 200 for H, are within the noise.", "at_the_landing_from_above": [478, 496, 580], "at_the_top": [232, 533, 791]}, "what_zero_point_energy_would_add_to_the_barrier_eV": -0.01, "rates": {"about": "Passages a second of an atom at the upper landing, by harmonic transition-state theory with no tunnelling: the prefactor times exp(−barrier/kT). The prefactor has only the guest's own vibrations and zero-point energy, with the sheet held still and soft or imaginary modes taken as at least 50 cm⁻¹, so it's rough, by a factor of ten or more. It leaves out getting away on the far side, and the atom's leaving, pairing or etching the sheet by easier ways.", "at_25_C": {"log10_of_the_prefactor_per_s": 13.0, "log10_of_the_rate_per_s": {"r²SCAN+rVV10": -22.7, "HSE06+D3(BJ)": -21.5, "rev-vdW-DF2": -20.5, "RPBE+D3(0)": -22.0}, "spread_in_decades": 2.2}, "at_400_C": {"log10_of_the_prefactor_per_s": 13.0, "log10_of_the_rate_per_s": {"r²SCAN+rVV10": -2.8, "HSE06+D3(BJ)": -2.3, "rev-vdW-DF2": -1.8, "RPBE+D3(0)": -2.5}, "spread_in_decades": 1.0}}, "landing_from_above": {"height_A": 0.81, "nearest_neighbours_A": {"W": [2.1, 2.12, 2.19]}, "moment_in_the_guest's_paw_sphere_muB": 0.04, "guest_bader_charge_e": -0.43, "largest_move_of_a_sheet_atom_A": 0.2, "cell_moment_muB": {"r²SCAN+rVV10": 1.0, "HSE06+D3(BJ)": 1.0, "rev-vdW-DF2": 1.0, "RPBE+D3(0)": 1.0}, "gap_between_the_cells_levels_at_Γ_eV": {"r²SCAN+rVV10": 0.3, "HSE06+D3(BJ)": 0.6}}, "landing_from_below": {"height_A": 0.28, "nearest_neighbours_A": {"W": [2.05, 2.19, 2.19], "Se": [2.2, 2.2]}, "moment_in_the_guest's_paw_sphere_muB": 0.01, "guest_bader_charge_e": -0.18, "largest_move_of_a_sheet_atom_A": 0.38, "cell_moment_muB": {"r²SCAN+rVV10": 1.0, "HSE06+D3(BJ)": 1.0, "rev-vdW-DF2": 1.0, "RPBE+D3(0)": 1.0}, "largest_opposed_moments_in_the_atoms'_spheres_muB": {"HSE06+D3(BJ)": [0.4, -0.09]}, "gap_between_the_cells_levels_at_Γ_eV": {"r²SCAN+rVV10": 0.57, "HSE06+D3(BJ)": 1.04}}, "top_of_the_path": {"height_A": 0.25, "nearest_neighbours_A": {"W": [2.03, 2.15, 2.16], "Se": [2.11]}, "moment_in_the_guest's_paw_sphere_muB": 0.06, "guest_bader_charge_e": -0.23, "largest_move_of_a_sheet_atom_A": 0.4, "cell_moment_muB": {"r²SCAN+rVV10": 1.0, "HSE06+D3(BJ)": 1.0, "rev-vdW-DF2": 1.0, "RPBE+D3(0)": 1.0}, "gap_between_the_cells_levels_at_Γ_eV": {"r²SCAN+rVV10": 0.43, "HSE06+D3(BJ)": 0.81}, "energy_of_deforming_the_sheet_alone_eV": 1.47}, "path": {"about": "From above to below, in r²SCAN+rVV10 on the quicker settings and the coarser mesh. Energies count from the landing from above, and the images' include the smearing's entropy. Images are only roughly relaxed, on springs, and can lie a few per cent over a saddle. Of two humps in a hop that mirror each other only one was climbed.", "steps": [{"minimum_eV": 0.0, "height_A": 0.81, "nearest_neighbours_A": {"W": [2.1, 2.12, 2.19]}}, {"hop": "climbed", "top_eV": 2.09, "images_height_A": [0.81, 0.65, 0.48, 0.46, 0.25, 0.28], "images_eV": [0.0, 0.39, 1.35, 1.8, 2.09, 1.62], "images_cell_moment_muB": [1.0, 1.0, 1.0, 1.0, 1.0, 1.0]}, {"minimum_eV": 1.62, "height_A": 0.28, "nearest_neighbours_A": {"W": [2.05, 2.19, 2.19], "Se": [2.2, 2.2]}}], "higher_paths_tops_eV": [2.48]}, "structures": {"about": "Cartesian positions in Å, from r²SCAN+rVV10, of the guest and then of 24 of the sheet's atoms about its way.", "cell": [[14.869, 8.585, 0.0], [-14.869, 8.585, 0.0], [0.0, 0.0, 17.0]], "empty": ["W 3.27 -1.89 -0.04", "W 1.53 0.89 -0.10", "Se 3.18 0.00 1.61", "Se 3.29 0.02 -1.70", "W -1.53 0.89 -0.10", "Se 0.00 0.00 -1.87", "W -3.29 3.79 0.00", "Se -1.59 2.75 1.61", "Se -1.66 2.84 -1.70", "W 0.00 3.77 -0.04", "Se 1.59 2.75 1.61", "Se 1.66 2.84 -1.70", "W -1.64 -4.75 0.00", "W -3.27 -1.89 -0.04", "Se -1.59 -2.76 1.61", "Se -1.62 -2.86 -1.70", "W 0.00 -1.77 -0.10", "Se 1.59 -2.76 1.61", "Se 1.62 -2.86 -1.70", "Se -4.91 -2.84 1.66", "Se -4.96 -2.86 -1.66", "W -4.93 0.96 0.00", "Se -3.18 0.00 1.61", "Se -3.29 0.02 -1.70"], "landing_from_above": ["B -0.06 -0.05 0.77", "W 3.29 -1.92 -0.03", "W 1.67 0.98 -0.08", "Se 3.24 -0.01 1.63", "Se 3.33 -0.01 -1.70", "W -1.67 1.03 -0.08", "Se 0.00 0.00 -1.72", "W -3.30 3.82 -0.01", "Se -1.63 2.84 1.65", "Se -1.67 2.92 -1.73", "W -0.01 3.81 -0.03", "Se 1.61 2.82 1.63", "Se 1.66 2.90 -1.71", "W -1.65 -4.77 0.00", "W -3.32 -1.92 -0.02", "Se -1.62 -2.82 1.63", "Se -1.68 -2.89 -1.70", "W 0.04 -1.97 -0.08", "Se 1.64 -2.83 1.65", "Se 1.70 -2.91 -1.73", "Se -4.95 -2.86 1.68", "Se -4.98 -2.87 -1.66", "W -4.95 0.95 0.00", "Se -3.24 0.01 1.63", "Se -3.33 -0.01 -1.69"], "landing_from_below": ["B -1.83 -1.06 0.25", "W 3.31 -1.89 -0.05", "W 1.59 0.92 -0.10", "Se 3.21 0.00 1.61", "Se 3.33 0.03 -1.71", "W -1.43 1.06 -0.10", "Se 0.07 0.04 -1.88", "W -3.26 3.79 -0.01", "Se -1.56 2.83 1.66", "Se -1.65 2.90 -1.76", "W 0.01 3.81 -0.05", "Se 1.61 2.78 1.61", "Se 1.69 2.87 -1.71", "W -1.65 -4.75 0.01", "W -3.60 -2.08 0.02", "Se -1.59 -2.76 1.61", "Se -1.66 -2.82 -1.61", "W 0.20 -1.77 -0.10", "Se 1.67 -2.77 1.66", "Se 1.69 -2.88 -1.76", "Se -5.09 -2.94 1.79", "Se -5.09 -2.94 -1.74", "W -4.94 0.94 0.01", "Se -3.18 0.01 1.61", "Se -3.27 -0.04 -1.61"], "top_of_the_path": ["B -1.72 -0.71 0.22", "W 3.23 -1.89 -0.03", "W 1.60 1.01 -0.11", "Se 3.16 0.03 1.62", "Se 3.28 0.01 -1.71", "W -1.52 1.28 -0.06", "Se -0.01 -0.01 -1.71", "W -3.25 3.85 0.00", "Se -1.58 2.98 1.73", "Se -1.65 3.01 -1.80", "W 0.01 3.87 -0.04", "Se 1.61 2.83 1.63", "Se 1.67 2.91 -1.73", "W -1.66 -4.83 0.01", "W -3.37 -2.09 -0.01", "Se -1.64 -2.93 1.70", "Se -1.68 -2.99 -1.73", "W -0.04 -2.01 -0.07", "Se 1.61 -2.83 1.64", "Se 1.65 -2.89 -1.74", "Se -4.99 -2.92 1.71", "Se -5.01 -2.93 -1.71", "W -4.92 0.96 0.02", "Se -3.14 -0.01 1.62", "Se -3.23 -0.01 -1.59"]}, "notes_on_the_results": {"doubts": ["Another proposed path gave no reliable top, and could be lower."]}, "run_times": ["r²SCAN+rVV10 relaxations of the perfect sheet's unit in VASP, at eight lattice constants (3 atoms): 619 s on 32 vCPUs (AMD EPYC).", "r²SCAN+rVV10 relaxation in VASP, with any trials of other spin states, 9 runs (80 to 81 atoms): 667 to 17,431 s each on 32 vCPUs (AMD EPYC, Intel Xeon).", "a search for resting places and paths, by the learned potential PET-MAD-S 1.6 (81 atoms): 902 s on 8 vCPUs (AMD EPYC).", "r²SCAN+rVV10 relaxation of one image across its path, in VASP, 29 runs (81 atoms): 2,416 to 14,201 s each on 16 vCPUs (AMD EPYC, Intel Xeon).", "r²SCAN+rVV10 search for a saddle in VASP, with the guest's vibrations and any trials of other spin states there, 2 runs (81 atoms): 7,976 to 15,125 s each on 32 vCPUs (AMD EPYC).", "r²SCAN+rVV10 search for a saddle in VASP, which didn't settle, 3 runs (81 atoms): 15,341 to 24,256 s each on 32 vCPUs (AMD EPYC, Intel Xeon).", "single points in VASP, with any trials of other spin states, by r²SCAN+rVV10, rev-vdW-DF2, RPBE+D3(0), 5 runs (1 to 81 atoms): 1,278 to 16,400 s each on 16 vCPUs (AMD EPYC, Intel Xeon).", "single points in VASP, with any trials of other spin states, by r²SCAN+rVV10, HSE06+D3(BJ), 4 runs (80 to 81 atoms): 3,101 to 9,753 s each on 32 vCPUs (AMD EPYC, Intel Xeon).", "single points in VASP, with any trials of other spin states, by r²SCAN+rVV10 (80 atoms): 4,653 s on 16 vCPUs (AMD EPYC).", "the guest's vibrations by finite differences, in r²SCAN+rVV10, in VASP (81 atoms): 5,373 s on 16 vCPUs (AMD EPYC).", "single points of the free guest in VASP, with no result as it ran out of memory: 790 s on 8 vCPUs (AMD EPYC).", "single points in VASP, with any trials of other spin states, by r²SCAN+rVV10, HSE06+D3(BJ) (1 atoms): 828 s on 8 vCPUs (AMD EPYC).", "single points in VASP, with any trials of other spin states, by r²SCAN+rVV10 (1 atoms): 112 s on 8 vCPUs (AMD EPYC)."]}